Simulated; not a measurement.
{"material": "amorphous B₆₄Si₁₉Al₁₇ oxynitride with 50% N", "nominal_atomic_percent": {"Al": 7.47, "B": 28.12, "N": 28.03, "O": 28.03, "Si": 8.35}, "how_its_cells_were_made": "The learned potential PET-MAD-S 1.6 cooled 6 melts of about 99 atoms (starting temperature 3200 to 4200 K) at 88 to 120 K/ps, with its pressure corrected to DFT's, to 45% of their starting temperature, and then to 300 K in a few ps. VASP, in r²SCAN+rVV10 without spin, then relaxed each glass's atoms and volume at 0 K. Springs kept the hot anions from pairing. So fast a quench leaves more disorder than a real glass has, and the composition may really crystallise or unmix.", "caution": "Some of these results are doubtful; see the notes after them.", "cell": "Number 5 of 6. One cell's values scatter about the glass's.", "atoms_in_the_cell": {"Al": 7, "B": 29, "N": 28, "O": 28, "Si": 8}, "structure": {"method": "A learned potential's quench, last relaxed in r²SCAN+rVV10 by our DFT code.", "cubic_cell_side_angstrom": 10.513, "positions_angstrom": {"Al": [[5.9, 4.09, 4.57], [0.72, 2.11, 9.64], [5.58, 4.24, 1.85], [6.72, 10.46, 0.29], [1.58, 8.0, 7.14], [5.87, 2.38, 9.0], [5.38, 1.46, 1.89]], "B": [[4.08, 2.85, 4.0], [1.26, 2.53, 7.04], [8.71, 4.25, 5.22], [7.67, 8.11, 2.65], [6.78, 6.18, 3.8], [3.17, 3.23, 8.61], [7.6, 0.54, 7.82], [2.96, 1.68, 2.47], [1.3, 9.77, 9.48], [6.55, 6.73, 6.27], [0.01, 7.79, 9.56], [5.8, 8.46, 1.39], [4.68, 6.75, 2.88], [7.38, 0.05, 3.35], [2.95, 3.22, 0.49], [0.44, 5.44, 5.97], [10.16, 1.11, 3.23], [0.87, 2.1, 1.53], [7.53, 3.69, 10.44], [8.04, 2.2, 4.12], [4.11, 6.77, 6.92], [9.34, 0.22, 9.46], [10.51, 1.24, 5.55], [4.7, 4.45, 9.87], [0.16, 5.82, 2.3], [5.29, 0.16, 7.25], [7.0, 9.02, 6.68], [4.21, 9.19, 6.8], [9.59, 1.86, 7.58]], "N": [[2.35, 2.99, 9.72], [8.32, 9.91, 10.11], [5.68, 5.67, 3.0], [5.65, 9.41, 6.67], [4.54, 3.62, 8.68], [9.14, 2.16, 3.13], [7.58, 3.77, 1.26], [7.86, 9.25, 3.55], [8.74, 1.17, 8.51], [7.21, 8.14, 1.31], [10.42, 0.35, 4.41], [4.18, 4.01, 0.64], [3.44, 8.01, 6.78], [9.56, 7.31, 10.3], [9.93, 4.78, 2.4], [5.27, 2.88, 3.09], [0.31, 0.28, 9.69], [5.55, 6.65, 7.29], [9.64, 4.97, 5.69], [0.22, 2.61, 7.98], [1.0, 8.43, 8.9], [4.21, 3.74, 5.12], [2.19, 2.55, 1.56], [7.5, 7.79, 6.1], [7.65, 3.47, 4.72], [6.24, 1.03, 7.86], [5.23, 9.37, 0.46], [7.88, 6.94, 3.51]], "O": [[3.8, 0.77, 1.99], [7.02, 7.65, 9.26], [6.46, 5.8, 5.18], [0.75, 6.54, 6.67], [7.94, 9.91, 7.13], [6.8, 0.4, 2.12], [3.39, 5.6, 6.94], [9.38, 1.59, 6.23], [2.78, 8.21, 1.11], [3.89, 0.03, 7.2], [0.57, 0.97, 2.23], [2.56, 3.15, 7.28], [7.29, 3.51, 9.22], [1.2, 1.79, 5.91], [1.5, 4.61, 5.45], [5.54, 5.55, 9.91], [1.17, 9.4, 6.18], [1.8, 8.88, 3.57], [3.34, 6.62, 3.15], [2.99, 2.07, 3.79], [5.09, 8.0, 2.5], [7.34, 1.04, 4.32], [2.67, 9.98, 9.78], [10.32, 2.71, 0.76], [10.04, 8.15, 4.65], [4.21, 7.67, 9.41], [5.91, 1.57, 0.12], [0.91, 6.86, 2.25]], "Si": [[5.62, 6.92, 8.99], [8.15, 8.2, 10.34], [3.69, 8.88, 10.43], [2.97, 4.35, 6.06], [2.27, 7.73, 2.54], [8.45, 8.05, 4.71], [9.18, 3.42, 1.93], [0.67, 9.34, 4.68]]}}, "density": {"method": "The volume that VASP's r²SCAN+rVV10 gave after the learned potential's quench.", "known_error": "It was 4% from the measured density (root mean square) in 45 oxide glasses and dense films.", "g_per_cm3": 2.24}, "thermal_conductivity": {"method": "Calculated by the harmonic theory of Allen and Feldman, in r²SCAN+rVV10 without spin, by our plane-wave PAW DFT code. That relaxed the cell's atoms again at its volume, to 0.003 eV/Å, and found its force constants by perturbation theory, at 500 eV and Γ. They were interpolated to 4×4×4 wavevectors, with the long-ranged forces of the Born charges. A mode's diffusivity sums its couplings to the others by the heat flux, and we gave that sum's delta function a Gaussian's standard deviation of 2 meV, which is four spacings of the lower half of the modes. The modes have Bose–Einstein statistics, and the structure is frozen at every temperature. Anharmonicity, the long free paths of sound waves, any electrons' heat and a film's interfaces are left out.", "known_error": "It usually reads low, and it failed its check on films. For about 55 bulk oxide glasses at room temperature, it gave a median 0.8 of the measured value, and 0.65 to 1.1 for eight in ten. About a quarter of those were measured as diffusivities, which we multiplied by our own heat capacities. For 19 oxide and nitride films the median was 0.8 too, but that range was 0.5 to 1.6, and it predicted the changes between one laboratory's films no better than assuming none. In–Zn and In–Ga–Zn oxides read 0.45 to 0.75, and no oxide of Hf or Zr could be checked. Other temperatures are nearly unchecked, and the cold values can be much lower still, as Si₃N₄'s was at 100 K.", "at_300_k_w_per_m_k": 0.862, "along_x_y_and_z_at_300_k_w_per_m_k": [1.0, 0.783, 0.8], "by_temperature_w_per_m_k": {"100 K": 0.366, "150 K": 0.542, "200 K": 0.677, "250 K": 0.781, "300 K": 0.862, "400 K": 0.98, "500 K": 1.06, "600 K": 1.11}}, "dielectric_response": {"method": "Perturbation theory in r²SCAN+rVV10 by our DFT code, on a shifted 2×2×2 mesh, with the ions' part from the harmonic modes at Γ. One soft mode can dominate that part in a cell.", "known_error": "These weren't themselves checked against measurements. In 356 oxide cells both constants were a median 2% above those of a method in VASP, whose static constant erred by about 25% against measured oxides. That one was 1.6 to 1.8 times too high for five of nine films with much La or Zr, and only 0.4 to 0.6 of the four highest measured constants, those of Nb₂O₅, SrTa₂O₆, LaLuO₃ and a bismuth borate.", "electronic_dielectric_constant": 2.89, "static_dielectric_constant": 5.18, "mean_born_charges_e": {"Al": 2.73, "B": 1.98, "N": -1.98, "O": -1.74, "Si": 3.45}}, "notes_on_the_results": {"caution": ["In this cell, as last relaxed in r²SCAN+rVV10 by our DFT code, boron has only two neighbours within 2 Å at 4 of 29 sites. The learned potential's fast quench often leaves such atoms, which a real glass needn't have. In r²SCAN+rVV10, cells with them typically have a harmonic mode at 1,800 to 2,100 cm⁻¹, which cells without them lack."]}, "run_times": ["r²SCAN+rVV10 relaxation, perturbation theory with a field and Allen–Feldman sums in our DFT code (100 atoms): 335 s on 16 vCPUs (AMD EPYC)."]}